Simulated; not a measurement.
{"formula": "C20H40CoN4O12", "space_group": "P-1", "property": "refractive index and optical absorption", "method": {"name": "r²SCAN+rVV10 by independent particles, moved to HSE06's gap, without excitons, local fields, phonons or spin–orbit coupling", "program": "dft", "known_error": "We have no test on magnets, and in our tests on 54 other crystals with direct gaps over 1.2 eV, it missed the refractive index measured below the gap by 3% on average."}, "notes": ["The onsets share the error of HSE06's gap. In our tests on 44 magnetic insulators of 3d metals, HSE06 missed the measured gap, mostly an edge of absorption, by 0.7 eV on average, and was usually too wide.", "Coordinates of k are in the reciprocal axes of the conventional cell.", "The remaining notes are on the crystal's structure and ground state.", "Without a U, the gap in r²SCAN+rVV10 of a compound with moments on an open d shell can be several times too narrow.", "r²SCAN+rVV10 can choose the wrong magnetic order, or give one to a crystal that really has none."], "caution": "Some of these results are doubtful; see the notes after them.", "values": {"refractive_index_at_long_wavelengths": 1.59, "electronic_permittivity": 2.53, "refractive_index_at_589_nm": 1.61, "refractive_index_at_589_nm_by_polarisation": {"at 17° from b": 1.55, "at 23° from a": 1.58, "at 31° from c": 1.71}, "birefringence_at_long_wavelengths": 0.144, "birefringence_at_589_nm": 0.161, "abbe_number": 37, "onset_of_direct_absorption_at_1_per_μm_eV": 3.69, "onset_above_band_gap_eV": 0.02, "onset_of_direct_absorption_at_10_per_μm_eV": 5.76, "direct_absorption_at_589_nm_per_μm": 0, "efficiency_of_an_ideal_solar_cell_0.5_μm_thick_by_direct_absorption_percent": 0.5}, "structure": {"cell": {"a": 8.148, "b": 8.767, "c": 11.291, "alpha": 79.7, "beta": 70.79, "gamma": 60.61}, "sites": [["N", "2i", 0.1562, 0.4006, 0.6378], ["N", "2i", 0.3995, 0.497, 0.8457], ["H", "2i", -0.0492, 0.6478, 0.5949], ["H", "2i", 0.0652, 0.497, 0.8178], ["H", "2i", 0.108, 0.5365, 0.2209], ["H", "2i", 0.1012, 0.2802, 0.8138], ["H", "2i", 0.1596, 0.5382, 0.4672], ["H", "2i", 0.1797, 0.6331, 0.5848], ["H", "2i", 0.2373, 0.9537, 0.6105], ["H", "2i", 0.3747, 0.2725, 0.928], ["H", "2i", 0.2801, 0.0304, 0.0131], ["H", "2i", 0.3165, 0.4312, 0.0345], ["H", "2i", 0.3337, 0.9558, 0.3795], ["H", "2i", 0.2832, 0.75, 0.7811], ["H", "2i", 0.37, 0.9419, 0.8773], ["H", "2i", 0.3177, 0.1361, 0.6501], ["H", "2i", 0.3162, 0.6324, 0.2718], ["H", "2i", 0.3384, 0.149, 0.2189], ["H", "2i", 0.5651, 0.297, 0.9524], ["H", "2i", 0.4044, 0.2039, 0.3139], ["H", "2i", 0.4852, 0.4534, 0.3429], ["H", "2i", 0.4957, 0.656, 0.311], ["Co", "1a", 0, 0, 0], ["C", "2i", 0.0552, -0.0006, 0.3691], ["C", "2i", 0.0482, 0.4098, 0.7698], ["C", "2i", 0.1113, 0.0014, 0.2288], ["C", "2i", 0.1327, 0.9759, 0.5621], ["C", "2i", 0.1092, 0.5642, 0.5668], ["C", "2i", 0.1874, 0.9755, 0.4323], ["C", "2i", 0.2768, 0.6662, 0.8653], ["C", "2i", 0.2958, 0.2487, 0.5841], ["C", "2i", 0.4141, 0.3667, 0.9466], ["C", "2i", 0.4677, 0.5641, 0.2772], ["O", "2i", -0.0152, 1.0347, 0.8193], ["O", "2i", 0.1627, 0.7282, 0.969], ["O", "2i", 0.2523, 0.0298, 0.9342], ["O", "2i", 0.2484, 0.0385, 0.1683], ["O", "2i", 0.3937, 0.2319, 0.4727], ["O", "2i", 0.417, 0.2023, 0.2253]], "relaxed_in": "r²SCAN+rVV10", "starting_structure": "a measured one from the Crystallography Open Database"}, "ground_state": {"method": "r²SCAN+rVV10", "program": "dft", "energy_above_hull_meV_per_atom": 126, "magnetic_order": "ferromagnetic", "kind_of_order_is_decided_in_this_method": false}, "notes_on_the_results": {"notes": ["Every transition is moved up by 1.86 eV, which makes the least direct gap 3.69 eV, as in HSE06. That is also its band gap, to within 0.02 eV.", "The transition across r²SCAN+rVV10's least direct gap, at the zone-boundary point k = (0.5, 0, 0.5), is forbidden or nearly so: its Kane energy 2|p|²/m is under 0.01 eV. The first transition at that point whose mean Kane energy is 1 eV or more lies 2.28 eV higher.", "Some polarisation reaches 1 per μm at 3.69 eV, but from 4.54 to 5.13 eV none does, and only at 5.63 eV do they all. The first polarisation lies at 7° from c and the last at 42° from c, 45° apart. In between, the strongest absorption falls back to 0.00 per μm, at 4.09 eV.", "Up to 11 eV, the mean ε₂, smoothed by 0.1 eV, has 5 peaks, of which the lowest in energy and the most prominent are 0.15 at 4.4 eV, 1.2 at 5.9 eV, 1.4 at 6.5 eV and 3.2 at 7.5 eV.", "The shift exceeds the gap that it corrects, so the strength of the absorption near the edge is uncertain. Where that absorption is strong, the index is uncertain too, even at long wavelengths. In a magnet one shift for all transitions is crude, and those within an ion's own shell, which colour many such crystals, are missing. Local fields would lower the index and the absorption most for light polarised perpendicular to its chains.", "A weaker band lies below the main absorption, and the onset at 1 per μm may be either's.", "The remaining notes are on the crystal's structure and ground state.", "The crystal's relaxation moved far from the starting structure.", "Its volume ends 11% smaller than in the measured structure from which it began. The calculation leaves out thermal and zero-point expansion.", "The magnetic order is undecided, since the lowest states are too close to rank with confidence. The spins lie 8.1 Å or more apart and hardly couple, so they would be paramagnetic at all but the lowest temperatures."]}, "run_times": {"this_property": ["HSE06 single point with band energies (77 atoms, 12 k-points, bands at 7 k-points, spin-polarised): 1.7 min on 32 vCPUs (AMD EPYC).", "r²SCAN+rVV10 single point with independent-particle optics (77 atoms, 80 k-points, 292 bands, k·p interpolation between the k-points, spin-polarised): 4.5 min on 16 vCPUs (AMD EPYC).", "r²SCAN+rVV10 single point with independent-particle optics (77 atoms, 80 k-points, 1 k-point for the optics, 102 empty bands, spin-polarised): 17 min on 32 vCPUs (AMD EPYC).", "Together these used 11 vCPU-hours."]}}